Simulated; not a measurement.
{"formula": "KLaP4O12", "space_group": "P2_1", "property": "elastic stiffness", "method": {"name": "r²SCAN, from the stresses under strains of about 1% with the atoms relaxed, at 0 K", "program": "dft", "known_error": "In our tests of r²SCAN on semiconductors and insulators without moments, the bulk modulus was typically 6% from the measured one (167 crystals), and the shear modulus 4%, mostly too high (57)."}, "notes": ["The constants are the independent ones, in Voigt's notation, with x along a and y in the plane of a and b.", "The first three moduli are a polycrystal's, as Hill's means of Reuss's and Voigt's bounds, and they give the sound speeds and the Debye temperature. The hydrostatic bulk modulus is a single crystal's, in the limit of zero pressure. The minimum conductivity is Cahill's estimate of what vibrations alone would carry in the same solid fully disordered, at high temperature, and isn't the crystal's.", "An elastically stable crystal can still have unstable vibrations.", "The remaining notes are on the crystal's structure and ground state.", "The gap in r²SCAN is typically 20 to 30% too narrow, by our tests."], "values": {"bulk_modulus_GPa": 43.7, "shear_modulus_GPa": 32.1, "young_modulus_GPa": 77.3, "poisson_ratio": 0.21, "elastically_stable": true, "elastic_constants_GPa": {"C11": 76.5, "C12": 15.0, "C13": 34.1, "C22": 82.7, "C23": 27.3, "C33": 89.1, "C44": 26.1, "C55": 46.1, "C66": 36.8, "C15": -6.1, "C25": -9.1, "C35": -0.8, "C46": -2.5}, "density_g_per_cm3": 3.22, "hydrostatic_bulk_modulus_GPa": 42.8, "bulk_modulus_bounds_GPa": [42.8, 44.6], "shear_modulus_bounds_GPa": [30.9, 33.3], "universal_anisotropy_index": 0.42, "bulk_over_shear_modulus": 1.36, "young_moduli_along_x_y_z_GPa": [62.6, 72.4, 68.2], "linear_compressibilities_along_x_y_z_per_TPa": [9.36, 9.13, 4.87], "longitudinal_sound_speed_km_per_s": 5.19, "transverse_sound_speed_km_per_s": 3.16, "mean_sound_speed_km_per_s": 3.49, "debye_temperature_K": 429, "minimum_lattice_thermal_conductivity_W_per_m_K": 1.1}, "structure": {"cell": {"a": 7.335, "b": 8.585, "c": 8.104, "beta": 92.06}, "sites": [["K", "2a", 0.2298, 0.0104, 0.2798], ["La", "2a", 0.2661, 0.693, 0.758], ["P", "2a", 0.0674, 0.0705, 0.899], ["P", "2a", 0.1236, 0.4397, 0.3954], ["P", "2a", 0.3969, 0.2686, 0.8922], ["P", "2a", 0.4979, 0.0457, 0.6195], ["O", "2a", 0.0413, 0.2869, 0.3491], ["O", "2a", 0.0468, 0.5727, 0.2724], ["O", "2a", 0.0582, 0.6045, 0.9649], ["O", "2a", 0.1091, 0.4982, 0.5672], ["O", "2a", 0.1855, 0.9311, 0.9248], ["O", "2a", 0.1873, 0.2224, 0.8641], ["O", "2a", 0.3326, 0.4323, 0.3467], ["O", "2a", 0.3299, 0.9481, 0.6113], ["O", "2a", 0.4186, 0.4266, 0.8206], ["O", "2a", 0.4556, 0.2387, 0.0676], ["O", "2a", 0.4708, 0.6475, 0.5258], ["O", "2a", 0.491, 0.6456, 0.2144]], "relaxed_in": "r²SCAN", "starting_structure": "a calculated one from the Materials Project"}, "ground_state": {"method": "r²SCAN", "program": "dft", "energy_above_hull_meV_per_atom": 0, "magnetic_order": "none"}, "run_times": {"this_property": ["r²SCAN relaxation in a fixed cell for the elastic constants, 9 runs (36 atoms, 40 k-points): from 36 s (4 steps) to 2.6 min (8 steps) on 16 vCPUs, summing to 12 min."]}}